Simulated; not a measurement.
{"formula": "NaMnF3", "space_group": "Pnma", "property": "relaxed structure and ground state", "method": {"name": "r²SCAN+D3", "program": "dft", "in_general": "The crystal is relaxed with density functional theory in a plane-wave PAW code, using r²SCAN+D3, with spin. That is r²SCAN, a meta-GGA functional, with the D3(BJ) correction for dispersion forces. DFT starts from a learned potential's guess (PET-MAD or PET-OMat) where that lies near the starting structure, and from the starting structure too where the guess goes far. A few collinear magnetic orders are tried wherever a moment survives, and the relaxation keeps the starting symmetry unless such an order lowers it. All this is at 0 K, for perfectly ordered crystals, without zero-point energy, spin–orbit coupling or a Hubbard U. D3 adds an attraction between pairs of atoms, whose strength goes by their elements and their numbers of neighbours. It is used with Becke–Johnson damping and without its three-body term. D4 has one, but its pair terms differ too, since they depend on charges and have other fitted numbers. In the binding between layers, chains or molecules, that difference outweighed the triples in about half of 38 crystals that we compared. For some elements the pairs' strength can change abruptly with the number of neighbours, which put steps of up to 75 meV per atom in the energies of their measured crystals as we scaled the cells. Such steps turned up with Cr, Mn, Fe, Co, Ni, Ge, Mo, Tc, Ru, Pd, In, Sn, W, Re, Tl and Pb, though seldom with some of them."}, "notes": ["The dispersion term of r²SCAN+D3 can change abruptly with an atom's number of neighbours. As we scaled measured crystals' cells, this put steps of up to 75 meV per atom in the energies of some with Mn. We didn't check this crystal or its elements' references for such a step. One could make its cell and energy wrong."], "structure": {"cell": {"a": 5.733, "b": 7.919, "c": 5.469}, "sites": [["Na", "4c", 0.0632, 0.25, 0.5193], ["Mn", "4a", 0, 0, 0], ["F", "4c", 0.4432, 0.25, 0.3748], ["F", "8d", 0.1952, 0.5658, 0.3101]], "relaxed_in": "r²SCAN+D3", "starting_structure": "a measured one from the Crystallography Open Database", "before_relaxation": {"space_group": "Pnma", "cell": {"a": 5.747, "b": 8.004, "c": 5.548}, "sites": [["Na", "4c", 0.0532, 0.25, 0.4926], ["Mn", "4a", 0, 0, 0], ["F", "4c", 0.4466, 0.25, 0.3792], ["F", "8d", 0.1935, 0.5578, 0.3124]]}}, "values": {"volume_Å3_per_atom": 12.41, "density_g_per_cm3": 3.61, "formation_energy_eV_per_atom": -2.953, "band_gap_eV": 3.16, "least_direct_gap_eV": 3.27, "magnetic_order": "antiferromagnetic", "net_spin_moment_μB_per_formula_unit": 0.0, "largest_atomic_spin_moment_μB": 4.21}, "measured": ["Measured at an unlisted temperature: a = 5.747 Å, b = 8.004 Å and c = 5.548 Å (Ricerca Scientifica 39, 21, 1969; COD 1527946). The relaxed volume is 2.7% smaller. In the measured cell, the relaxed fractional coordinates put every atom within 0.16 Å of its measured place."], "notes_on_the_results": {"notes": ["Relaxed NaMnF₃: space group Pnma, 20 atoms in the primitive cell, 12.41 Å³ per atom, 3.61 g/cm³", "Neighbours: Na has 8 F at 2.26 to 2.85 Å [1 more F at 3.38 Å]. Mn has 6 F (4 at 2.10 and 2 at 2.12 Å) [MnF₆ octahedron, angles 87 to 93°]. F1 has 2 Mn at 2.12 Å and 2 Na at 2.26 and 2.32 Å. F2 has 2 Mn at 2.10 Å and 3 Na (1 at 2.28, 1 at 2.56 and 1 at 2.85 Å). The shortest Na–Mn distance is 3.19 Å, Na–Na 3.82 Å and Mn–Mn 3.96 Å.", "Formation energy: −2.953 eV per atom, from bcc Na (space group Im-3m), antiferromagnetic δ-Mn (space group Im-3m, not its usual form) and F₂ molecules.", "Magnetism: antiferromagnetic, with no net moment. Spins are opposed in all of the Mn–Mn pairs at 3.96 Å and in none at 5.47 Å. The spins form alternating (110) layers, 2.3 Å apart. The pairs that F bridges at over 140° are Mn–F–Mn at 3.96 Å (142°), all opposed. The moments within atomic spheres, whose radii are about 0.4 of each atom's shortest bond and so grow with it, are Mn ±4.21 μB.", "This is the lowest state found from 17 collinear starts. On the structure relaxed from parallel spins, rougher runs with fewer k-points give the states these energies in meV per Mn, by the share of Mn–Mn pairs that are opposed: this order (all at 3.96 Å, none at 5.47 Å and none at 5.60 Å), −38; 5/6 at 3.96 Å, none at 5.47 Å and half at 5.60 Å, −32; 2/3 at 3.96 Å, none at 5.47 Å and all at 5.60 Å, −27; 2/3 at 3.96 Å, none at 5.47 Å and half at 5.60 Å, −25; parallel, 0. With the full k-points, and relaxed only where that promised a gain, this state lies 38 meV per Mn below parallel spins. This order promised next to none, so its structure is the one to which the parallel start relaxed. The list leaves out further states, from −25 up.", "Band gap (r²SCAN+D3): 3.16 eV, indirect, from the zone-boundary point k = (0, 0.5, 0.5) to Γ. The least direct gap is 3.27 eV, at Γ. Here k is in the reciprocal axes of the conventional cell."]}, "run_times": {"this_calculation": ["r²SCAN+D3 single point, 16 runs (spin-polarised): from 8 s (20 atoms, 24 k-points, light settings) to 37 s (20 atoms, 36 k-points) on 4 vCPUs, summing to 4.8 min.", "r²SCAN+D3 single point, 6 runs (spin-polarised): from 5 s (40 atoms, 12 k-points, light settings) to 9 s (20 atoms, 150 k-points) on 16 vCPUs (AMD EPYC), summing to 46 s.", "r²SCAN+D3 relaxation (20 atoms, 36 k-points, spin-polarised, 6 steps): 8 s on 16 vCPUs (AMD EPYC).", "r²SCAN+D3 single point with band energies, 2 runs (20 atoms, 150 k-points, spin-polarised): 10 s (bands at 24 k-points) and 23 s (bands at 97 k-points) on 16 vCPUs.", "s-dftd3, D3 dispersion energies at several volumes (20 atoms): 1 s on 4 vCPUs (AMD EPYC).", "Together these used 42 vCPU-minutes."]}}